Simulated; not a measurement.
{"title": "The residual resistivity of NiSi2 (fluorite) with O between the sites, 2.9 for each 100 of all its sites", "composition, at.%": {"Ni": 32.4, "Si": 64.8, "O": 2.8}, "the perfect crystal": "NiSi2 (fluorite), Fm-3m (225)", "series": ["The residual resistivity of NiSi2 (fluorite) with O between the sites", "The residual resistivity of NiSi2 (fluorite) with defects, about 3 for each 100 of all the crystal's sites", "The residual resistivity of conductors with O between the sites, about 3 for each 100 of all the crystal's sites"], "method": "The Kubo–Greenwood formula, summed by our own script on the levels and velocities of plane-wave PAW DFT in VASP 6.6.1, in r²SCAN, PBEsol and LDA, all on structures that PBEsol relaxed at 520 eV on 2×2×2 k-points. Each method has one self-consistent run on each cell, on 8 other inequivalent k-points, at 400 eV, with a Gaussian smearing of 0.1 eV and the PBE PAW datasets O, Si and Ni. These cells have no spin, since PBEsol, begun with parallel moments, had kept none over 0.15 μB by the end of its relaxation, though its iterations can lose weak ones. A periodic cell conducts perfectly by itself, so each one's conductivity, as a mean over directions, was summed with an added scattering rate η of 0.1 to 0.5 eV (a Lorentzian's half width), and fitted to 1/(ρ + aη) + cη. The result is the cells' mean ρ, and the extrapolation is our own. The atoms are at rest, so it leaves out phonons, as well as grain boundaries, surfaces, spin–orbit coupling and localisation beyond the cell.", "structures found by": "Three supercells of different shapes each had 69 Ni and 138 Si sites. In each, 6 O atoms were put at random, but at least 2.45 Å apart, on images of one place. That place is the lowest that the learned potential PET-MAD found for a lone one, by relaxing it from 5 holes and points between neighbours. Each cell was shaken and relaxed on PET-MAD, and PBEsol then relaxed its atoms and its cell. The disorder is frozen in, and wasn't annealed. We didn't calculate whether the crystal would hold so much, or would hold it in this form, so a real film may instead have other defects, clusters or a second phase.", "our tests": "We compared about 680 of our results with about 3 defects for each 100 sites, in PBEsol, with the dilute limit by another method and program, which they needn't match exactly. In hosts with ample carriers, about 530 defects with no spin gave a median of 0.99 times that limit, with four fifths between 0.78 and 1.22 times, and all between 0.3 and 2.5. Another 70 weak scatterers, whose limit is under 5 µΩ·cm, gave 0.8 to 2.3 times, and 34 that were run with spin 0.2 to 1.9. In semimetals and other hosts with few carriers, 46 gave 0.1 to 3.3 times. That leaves out the cases that we call unresolved and ten whose guests lay in another place, and no larger amount was compared. The functionals share these errors, so their spread is no bound on them.", "lab check": "This method narrowly passed its lab check on crystals. r²SCAN (or PBEsol, for three with moments) was off by a factor of 1.32 on average, where our limit for passing is 1.35, against the measured residual resistivities of 21 crystals with 2 to 26% of vacancies or solutes. It gave 0.6 to 1.3 times the measured value, but 3.5 times for one nitride whose perfect crystal is unstable. It put in the right order all ten pairs that differ only in amount, and whose measured values differ by over 20%. None had interstitials or exchanged atoms, and none was of NiAl, TiN, Ru, Mo, Rh or Ir.", "results": {"r²SCAN": {"the residual resistivity, in µΩ·cm": 68.9, "the same from each cell alone, µΩ·cm": [59.9, 66.2, 80.6], "the same from η of 0.2 to 0.6 eV, µΩ·cm": 74.2, "the same for the perfect crystal, which should give zero, µΩ·cm": 1.5, "states at the Fermi level, per eV and atom": 0.27, "the perfect crystal's states there": 0.26}, "PBEsol": {"the residual resistivity, in µΩ·cm": 60.8, "the same from each cell alone, µΩ·cm": [53.0, 60.0, 69.4], "the same from η of 0.2 to 0.6 eV, µΩ·cm": 65.0, "the same for the perfect crystal, which should give zero, µΩ·cm": 0.9, "states at the Fermi level, per eV and atom": 0.29, "the perfect crystal's states there": 0.3}, "LDA": {"the residual resistivity, in µΩ·cm": 57.8, "the same from each cell alone, µΩ·cm": [50.7, 57.0, 65.6], "the same from η of 0.2 to 0.6 eV, µΩ·cm": 61.7, "the same for the perfect crystal, which should give zero, µΩ·cm": 0.8, "states at the Fermi level, per eV and atom": 0.29, "the perfect crystal's states there": 0.31}}, "the methods' range, as % of their mean": 18, "the resistivity over the number of defects for each 100 of all the sites, µΩ·cm": {"r²SCAN": 24, "PBEsol": 21, "LDA": 20}, "each element's rough share of the states at the Fermi level within the atoms' spheres, in r²SCAN, %": {"Ni": 65, "Si": 34, "O": 1}, "the relaxed cells, in PBEsol": {"density, g/cm³": 4.79, "the perfect crystal's density, g/cm³": 4.87, "swelling over the perfect crystal with as many sites, % by volume (unsure by 0.5 points or more)": 2.9, "a guest's mean number of host atoms within 1.25 times its distance from the second nearest": {"Si": 2.0, "Ni": 1.0}, "the largest principal strain of any cell against the perfect crystal, at equal volumes, % (unsure by up to 2 points)": 0.7, "rms move of the atoms from their sites, Å": 0.16, "shortest and typical distance from an atom of the first element to the nearest of the second, Å": {"O–O": [2.71, 4.38], "O–Ni": [1.88, 1.9], "O–Si": [1.68, 1.69], "Ni–Ni": [3.41, 3.72], "Ni–Si": [2.15, 2.3], "Si–Si": [2.41, 2.62]}}, "the first cell": {"vectors, Å": [[5.464, -8.13, 8.12], [-10.945, -8.215, -2.779], [8.132, -8.2, -10.854]], "atoms, Å": [["O", 12.39, -15.32, -2.74], ["O", 6.39, -9.41, 2.59], ["O", 3.77, -5.44, -1.62], ["O", -2.69, -15.17, 3.59], ["O", 6.45, -17.83, -2.73], ["O", -3.82, -6.66, -2.74], ["Si", 1.32, -15.02, -9.5], ["Si", 4.03, -12.27, -6.83], ["Si", 4.05, -12.29, -9.55], ["Si", 6.79, -9.55, -6.78], ["Si", 6.85, -9.59, -9.48], ["Si", -1.43, -15.06, -9.54], ["Si", 1.28, -17.71, -6.86], ["Si", 4.07, -14.97, -4.11], ["Si", 4.05, -15.0, -6.8], ["Si", 6.75, -12.2, -4.09], ["Si", 6.73, -12.27, -6.8], ["Si", -1.41, -17.73, -6.83], ["Si", -1.45, -17.77, -9.57], ["Si", 1.32, -15.02, -6.8], ["Si", 4.01, -17.75, -4.15], ["Si", 6.8, -14.92, -1.39], ["Si", 6.8, -14.92, -4.09], ["Si", 9.43, -12.1, -1.33], ["Si", 9.39, -12.1, -4.13], ["Si", 1.35, -17.7, -4.13], ["Si", 7.07, -17.4, -1.22], ["Si", 4.06, -6.87, -6.78], ["Si", 9.58, -14.8, -1.37], ["Si", 1.32, -20.49, -1.42], ["Si", 1.31, -20.38, -4.16], ["Si", 3.97, -17.75, -1.34], ["Si", -1.5, -12.39, -9.48], ["Si", 1.29, -9.61, -6.81], ["Si", -1.43, -15.06, -6.81], ["Si", 1.31, -12.27, -4.11], ["Si", 1.29, -12.31, -6.85], ["Si", 4.03, -9.52, -4.1], ["Si", 4.03, -9.58, -6.85], ["Si", -4.12, -15.07, -6.81], ["Si", -4.11, -15.12, -9.53], ["Si", -1.42, -12.34, -6.81], ["Si", 1.31, -14.99, -4.11], ["Si", 4.03, -12.25, -1.4], ["Si", 4.03, -12.27, -4.11], ["Si", 6.75, -9.46, -1.39], ["Si", 6.72, -9.5, -4.1], ["Si", -1.39, -15.01, -4.08], ["Si", 1.38, -17.74, -1.44], ["Si", 4.03, -14.98, 1.27], ["Si", 4.05, -14.98, -1.41], ["Si", 6.82, -12.29, 1.27], ["Si", 6.77, -12.22, -1.39], ["Si", -1.32, -17.75, -1.44], ["Si", -1.42, -17.72, -4.12], ["Si", 1.35, -14.98, -1.44], ["Si", 6.78, -14.99, 1.26], ["Si", -6.82, -12.45, -6.89], ["Si", 9.68, -12.38, 1.28], ["Si", -4.15, -9.64, -6.82], ["Si", -4.15, -12.4, -6.83], ["Si", -1.45, -9.59, -4.13], ["Si", -1.44, -9.6, -6.83], ["Si", 1.22, -6.91, -4.2], ["Si", -1.41, -12.29, -4.11], ["Si", 1.28, -9.51, -1.43], ["Si", 1.28, -9.57, -4.13], ["Si", 4.32, -6.95, -1.11], ["Si", 3.99, -6.87, -4.15], ["Si", -4.07, -12.34, -4.08], ["Si", -1.38, -15.01, -1.38], ["Si", 1.34, -12.24, 1.33], ["Si", 1.31, -12.25, -1.41], ["Si", 3.98, -9.42, 1.24], ["Si", 4.0, -9.54, -1.41], ["Si", -4.03, -14.98, -1.28], ["Si", -4.11, -15.02, -4.07], ["Si", -1.37, -12.25, -1.37], ["Si", 1.32, -14.97, 1.25], ["Si", 4.11, -12.2, 3.9], ["Si", 4.03, -12.22, 1.27], ["Si", 7.05, -9.86, 4.08], ["Si", 7.08, -9.83, 1.11], ["Si", -1.27, -15.06, 1.25], ["Si", 1.3, -4.14, -4.24], ["Si", -6.96, -9.71, -4.22], ["Si", -1.29, -17.86, 1.16], ["Si", -4.36, -7.16, -4.26], ["Si", -4.19, -9.66, -4.12], ["Si", -1.35, -6.78, -1.36], ["Si", -1.39, -6.78, -4.18], ["Si", 1.27, -4.1, -1.45], ["Si", -4.01, -12.3, -1.27], ["Si", -1.37, -9.53, 1.32], ["Si", -1.43, -9.57, -1.41], ["Si", 1.35, -6.76, 1.34], ["Si", 1.2, -6.83, -1.48], ["Si", -6.82, -12.31, -1.34], ["Si", -6.59, -12.17, -3.84], ["Si", -4.17, -9.62, -1.39], ["Si", -1.32, -12.25, 1.38], ["Si", 1.38, -9.49, 4.05], ["Si", 1.34, -9.48, 1.27], ["Si", 4.07, -6.72, 4.09], ["Si", 3.99, -6.73, 1.31], ["Si", -4.06, -12.3, 1.38], ["Si", -1.24, -14.72, 4.31], ["Si", -4.04, -4.05, -1.34], ["Si", 1.41, -12.17, 4.02], ["Si", 4.16, -9.52, 6.7], ["Si", 4.0, -9.44, 4.06], ["Si", -4.22, -14.81, 4.24], ["Si", -4.19, -15.04, 1.25], ["Si", -1.35, -12.19, 4.1], ["Si", 1.39, -1.49, -1.47], ["Si", -6.9, -6.82, -1.34], ["Si", -6.95, -9.71, -1.35], ["Si", 4.06, -15.01, -9.48], ["Si", -4.39, -7.15, -1.23], ["Si", 6.76, -12.25, -9.49], ["Si", -1.32, -4.01, -1.35], ["Si", -9.51, -9.67, -1.35], ["Si", -4.1, -9.56, 1.34], ["Si", 6.78, -14.97, -6.82], ["Si", -1.39, -6.81, 1.32], ["Si", 9.5, -12.24, -6.78], ["Si", 1.32, -4.12, 1.38], ["Si", 1.34, -17.73, -9.52], ["Si", 4.06, -20.41, -6.78], ["Si", 7.06, -17.41, -4.25], ["Si", -1.36, -9.51, 4.01], ["Si", 9.53, -14.77, -4.1], ["Si", 1.33, -6.77, 4.05], ["Si", 1.3, -20.35, -6.87], ["Si", -6.84, -12.28, 1.34], ["Si", 4.07, -17.71, -6.8], ["Si", 6.79, -20.38, -4.01], ["Si", 4.12, -9.5, -9.51], ["Si", 9.56, -17.65, -4.06], ["Si", 11.99, -14.68, -1.22], ["Si", 11.95, -14.65, -4.24], ["Si", 3.93, -20.4, -4.09], ["Si", -1.4, -15.08, -12.22], ["Si", 1.27, -12.35, -9.53], ["Ni", -0.04, -16.4, -10.85], ["Ni", 2.71, -13.71, -10.89], ["Ni", 5.43, -10.88, -10.84], ["Ni", -0.08, -19.07, -8.24], ["Ni", 2.7, -16.37, -8.15], ["Ni", 5.4, -13.63, -8.17], ["Ni", 8.13, -10.94, -8.1], ["Ni", 2.65, -19.05, -5.53], ["Ni", 5.44, -16.35, -5.44], ["Ni", 8.11, -13.57, -5.46], ["Ni", 5.17, -19.22, -2.69], ["Ni", 8.38, -16.1, -2.73], ["Ni", 10.73, -13.25, -2.75], ["Ni", -2.83, -13.73, -10.93], ["Ni", -2.77, -16.43, -8.18], ["Ni", -0.08, -13.72, -8.16], ["Ni", 2.66, -10.95, -8.23], ["Ni", 5.45, -8.18, -8.14], ["Ni", -0.05, -16.38, -5.45], ["Ni", 2.67, -13.63, -5.47], ["Ni", 5.38, -10.89, -5.46], ["Ni", 0.01, -19.08, -2.78], ["Ni", 2.71, -16.35, -2.78], ["Ni", 5.42, -13.6, -2.74], ["Ni", 8.07, -10.78, -2.72], ["Ni", 5.4, -16.36, -0.06], ["Ni", 8.17, -13.6, -0.04], ["Ni", -5.43, -13.8, -8.21], ["Ni", -2.84, -11.02, -8.14], ["Ni", -2.77, -13.7, -5.45], ["Ni", -0.07, -10.95, -5.48], ["Ni", 2.65, -8.24, -5.51], ["Ni", -2.77, -16.37, -2.73], ["Ni", -0.06, -13.62, -2.75], ["Ni", 2.67, -10.89, -2.76], ["Ni", 5.37, -8.13, -2.72], ["Ni", 0.05, -16.4, -0.13], ["Ni", 2.66, -13.6, -0.06], ["Ni", 5.4, -10.86, -0.05], ["Ni", 5.42, -13.61, 2.53], ["Ni", 8.41, -11.1, 2.57], ["Ni", -5.5, -11.06, -5.49], ["Ni", -2.8, -8.21, -5.49], ["Ni", -5.29, -13.62, -2.56], ["Ni", -2.79, -10.94, -2.75], ["Ni", -0.13, -8.23, -2.81], ["Ni", 2.45, -5.51, -2.97], ["Ni", -2.63, -13.61, 0.05], ["Ni", -0.01, -10.88, -0.04], ["Ni", 2.61, -8.09, -0.14], ["Ni", -2.72, -16.59, 2.32], ["Ni", 0.03, -13.63, 2.74], ["Ni", 2.7, -10.8, 2.62], ["Ni", 5.19, -7.96, 2.65], ["Ni", 5.41, -10.87, 5.26], ["Ni", -8.28, -11.09, -2.78], ["Ni", -5.76, -8.44, -2.77], ["Ni", -2.53, -5.25, -2.74], ["Ni", -5.46, -10.96, 0.01], ["Ni", -2.75, -8.19, -0.04], ["Ni", -0.03, -5.42, 0.02], ["Ni", -5.45, -13.63, 2.73], ["Ni", -2.71, -10.89, 2.7], ["Ni", 0.0, -8.15, 2.68], ["Ni", 2.71, -5.4, 2.74], ["Ni", 5.41, -21.62, -5.28], ["Ni", 0.01, -10.82, 5.44], ["Ni", 2.71, -8.08, 5.45], ["Ni", -10.68, -8.46, -2.8]]}, "run_times": ["relaxations with the learned potential PET-MAD, and not DFT, 5 runs (55 to 213 atoms): 38 to 67 s each on 4 vCPUs (AMD EPYC, Intel Xeon).", "PBEsol test for moments, in VASP, 4 runs (207 to 213 atoms): 1,345 to 1,683 s each on 32 vCPUs (AMD EPYC, Intel Xeon).", "PBEsol relaxation, in VASP, 7 runs (207 to 213 atoms): 617 to 6,526 s each on 32 vCPUs (AMD EPYC, Intel Xeon).", "r²SCAN single point with optical matrix elements, in VASP, 6 runs (207 to 213 atoms): 1,464 to 3,847 s each on 32 vCPUs (AMD EPYC, Intel Xeon).", "PBEsol single point with optical matrix elements, in VASP, 6 runs (207 to 213 atoms): 966 to 2,207 s each on 32 vCPUs (AMD EPYC, Intel Xeon).", "LDA single point with optical matrix elements, in VASP, 6 runs (207 to 213 atoms): 966 to 2,823 s each on 32 vCPUs (AMD EPYC, Intel Xeon)."]}